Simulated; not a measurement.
{"formula": "Sc2MgAu4In", "space_group": "R-3m", "property": "Bader charges", "method": {"name": "r²SCAN, with Bader's analysis of the density", "program": "our DFT code", "known_error": "In our tests on over 100 crystals, our DFT code's and VASP's mean charges of an element differed by 0.01 e in the median, and by about 0.3 e at most, in perchlorates, where our DFT code's match a calculation with all the electrons."}, "notes": ["A Bader charge is not an oxidation state: in a salt it's usually smaller, and in an alloy it also counts how the atoms share the space.", "Our own script averages the atoms' charges, and gives any maximum of the density on a bond between two like atoms of a non-metal or metalloid to those atoms.", "Electrons between the atoms, as in an electride, count as an atom's unless the density has a maximum there.", "The values leave out spin–orbit coupling."], "values": {"mean_charges_e": {"Sc": 1.66, "Mg": 1.61, "Au": -1.34, "In": 0.43}, "mean_basin_volumes_Å3": {"Sc": 10.8, "Mg": 5.7, "Au": 26.1, "In": 18.4}}, "structure": {"cell": {"a": 4.726, "c": 23.285}, "sites": [["Sc", "6c", 0, 0, 0.2482], ["Mg", "3a", 0, 0, 0], ["Au", "6c", 0, 0, 0.1198], ["Au", "6c", 0, 0, 0.3703], ["In", "3b", 0, 0, 0.5]], "relaxed_in": "r²SCAN", "starting_structure": "a calculated one from the Alexandria database"}, "ground_state": {"method": "r²SCAN", "program": "our DFT code", "energy_above_hull_meV_per_atom": 17, "magnetic_order": "none"}, "run_times": {"this_property": ["Our DFT code, r²SCAN single point with Bader charges (8 atoms, 784 k-points): 24 s on 4 vCPUs (AMD EPYC)."]}}